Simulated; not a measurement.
{"reaction": "ZnCl(NHiPr) → ZnCl + NHiPr", "what": "Loss of NHiPr from chloro(isopropylamido)zinc as a radical, in the gas", "ligands": {"NHiPr": "isopropylamido"}, "about": "Each species is calculated as one uncharged molecule in vacuum, in its lowest form found, whatever its form in a real solid, liquid or vapour. Molecules are chosen to fill series, and some have never been made.", "series": ["Loss of X from ZnClX as a radical, in the gas"], "method": {"program": "The DFT code, in Gaussian basis sets, with all electrons and scalar relativity (X2C).", "structures": "Shapes, conformers and spins were searched with the learned potential OrbMol-v2. The lowest few of each spin were then relaxed in PBE0-D3(BJ), which also gave the harmonic vibrations. That used x2c-TZVPPall on C and H, and the energies' basis on other atoms.", "energies": "Single points on those structures, each with a search for lower electronic states, in x2c-TZVPPall (quadruple zeta from K on) with added diffuse functions, and with no counterpoise correction. Open shells are unrestricted, and so is a singlet where that lowers it. Each species has the spin that is lowest in ωB97M-V, which is the main method. ωB97M(2) is a double hybrid.", "CCSD(T)": "On restricted Hartree–Fock orbitals, in x2c-TZVPPall, plus MP2's change on going to x2c-QZVPPall with added diffuse functions. Hf to Hg instead have cc-pwCVTZ-PP and cc-pwCVQZ-PP, with core potentials. The valence is correlated, with any shells just under it, and the rest is frozen. It isn't extrapolated to a complete basis.", "thermal_terms": "An ideal gas at 1 bar, of rigid rotors with PBE0-D3(BJ)'s unscaled harmonic vibrations. The entropy of modes under about 100 cm⁻¹ is damped by Grimme's formula. Only one conformer counts, so entropies and free energies of floppy molecules are rough. All the methods share these terms, and the spin–orbit shift.", "charges_and_bond_orders": "Intrinsic charges and spin populations come from the DFT code's own form of intrinsic atomic orbitals, and bond orders are Wiberg–Mayer indices in similar orbitals.", "spin_orbit_coupling": "Only degenerate radicals' first-order lowering is counted, from their PBE0 orbitals, or for a free atom from the DFT code's built-in PBE atom."}, "check_against_measurements": "This reaction counts as unchecked, as the check had too few cases like it. On 36 measured main-group bond enthalpies (nearly all to H, halogens or alkyls, and none of them to Ga or In), ωB97M-V is off by a mean of 10 kJ/mol (3.1%), and passes the marks that were set beforehand.", "check_of_the_search": "Of 139 random reactions that were searched again, with 2.5 times the effort and other random starts, 0 of 263 species and 2 of 32 saddles came out over 4 kJ/mol lower. The largest fall in a barrier was 41 kJ/mol (13%). The reaction enthalpies moved by a mean of 0.1 kJ/mol (0.04%). That leaves out 1 whose repeat hadn't ended.", "products_less_reactants": {"enthalpy_at_298_K_kJ_per_mol": {"ωB97M-V": 316.0, "PBE0-D3(BJ)": 301.4, "r²SCAN-D4": 298.4, "ωB97M(2)": 325.3, "CCSD(T)": 337.4}, "agreement": "The 5 values agree on its sign. They span 39 kJ/mol, or 12% of ωB97M-V's.", "its_parts_kJ_per_mol": {"ωB97M-V electronic energy": 325.5, "spin–orbit shift": 0.0, "PBE0-D3(BJ) zero-point energy": -11.1, "heating to 298 K": 1.6}, "PBE0-D3(BJ)_entropy_at_298_K_J_per_mol_K": 167, "ωB97M-V_Gibbs_energy_at_1_bar_kJ_per_mol": {"298 K": 266, "500 K": 230, "700 K": 195}, "D3(BJ)_dispersion's_part_of_PBE0's_value_kJ_per_mol": 8.8}, "the_broken_bond_in_PBE0-D3(BJ)": {"ligand": "NHiPr", "distances_Å": {"Zn–N": 1.8}, "bond_order": 0.58, "relaxed_force_constant_N_per_m": 299, "ligand's_intrinsic_charge_e": -0.63, "ligand's_Bader_charge_e": -0.48, "electronic_energy_to_part_the_unrelaxed_fragments_kJ_per_mol": 317, "their_relaxation_afterwards_kJ_per_mol": {"the rest": -3, "the ligand": -4}}, "ceilings_on_the_rate": {"method": "A rough ceiling, as no path was searched: the equilibrium constant, times the rate at which the two products would rejoin if every collision of hard spheres 5 Å across did so, and at most kT/h. A barrier to rejoining, a change of spin or the need to line up makes the real rate lower, perhaps by powers of ten. It's the forward rate alone, in the high-pressure limit, so a small molecule at a reactor's pressure can be far slower, and a surface far faster. The rates aren't checked against measurements, and an error of 10 kJ/mol changes one 8-fold at 300 °C. The methods share their entropies, whose error can be tenfold too, and isn't in the spread.", "200 °C": {"log10_of_the_rate_per_s": {"ωB97M-V": -16.2, "PBE0-D3(BJ)": -14.5, "r²SCAN-D4": -14.2, "ωB97M(2)": -17.2, "CCSD(T)": -18.5}, "spread_across_methods_in_powers_of_ten": 4.3, "in_ωB97M-V": {"set_by": "the products' parting", "ΔH_kJ_per_mol": 315, "log10_of_the_prefactor_of_exp(−ΔH/RT)_per_s": 18.6}}, "300 °C": {"log10_of_the_rate_per_s": {"ωB97M-V": -10.0, "PBE0-D3(BJ)": -8.7, "r²SCAN-D4": -8.4, "ωB97M(2)": -10.9, "CCSD(T)": -12.0}, "spread_across_methods_in_powers_of_ten": 3.5, "in_ωB97M-V": {"set_by": "the products' parting", "ΔH_kJ_per_mol": 314, "log10_of_the_prefactor_of_exp(−ΔH/RT)_per_s": 18.6}}, "400 °C": {"log10_of_the_rate_per_s": {"ωB97M-V": -5.7, "PBE0-D3(BJ)": -4.6, "r²SCAN-D4": -4.4, "ωB97M(2)": -6.5, "CCSD(T)": -7.4}, "spread_across_methods_in_powers_of_ten": 3.0, "in_ωB97M-V": {"set_by": "the products' parting", "ΔH_kJ_per_mol": 314, "log10_of_the_prefactor_of_exp(−ΔH/RT)_per_s": 18.6}}}, "species": [{"species": "ZnCl(NHiPr)", "name": "chloro(isopropylamido)zinc", "formula": "C3H8ClNZn", "spin": "singlet", "starts_relaxed": {"by the learned potential": 32, "by DFT, until clearly higher": 2}, "in_PBE0-D3(BJ)": {"bonds_to_the_centre": [{"ligand": "Cl", "count": 1, "distances_Å": {"Zn–Cl": 2.077}, "bond_order": 0.48, "relaxed_force_constant_N_per_m": 257, "ligand's_intrinsic_charge_e": -0.69}, {"ligand": "NHiPr", "count": 1, "distances_Å": {"Zn–N": 1.8}, "bond_order": 0.58, "relaxed_force_constant_N_per_m": 299, "ligand's_intrinsic_charge_e": -0.63}], "angles_degrees": {"Cl–Zn–N": [176]}, "centre's_charge_e": {"intrinsic": 1.32, "Bader": 1.07}, "dipole_moment_D": 2.7, "highest_filled_level_eV": -6.62, "orbital_gap_eV": 5.81, "zero_point_energy_kJ_per_mol": 291.8, "entropy_at_298_K_J_per_mol_K": 389, "strongest_harmonic_infrared_bands_[cm⁻¹,km/mol]": [[474, 53], [1210, 47], [1298, 52], [3008, 39], [3111, 73]], "atoms_Å": "Zn 0.000 0.000 0.000; Cl -1.093 -1.604 0.738; C 1.841 1.412 -2.839; C 0.775 1.974 -1.908; C -0.615 1.693 -2.446; N 0.881 1.470 -0.551; H 1.781 1.862 -3.833; H 1.721 0.330 -2.941; H 2.841 1.603 -2.444; H 0.900 3.066 -1.874; H -1.380 2.118 -1.792; H -0.749 2.110 -3.445; H -0.784 0.611 -2.524; H 1.798 1.625 -0.160"}}, {"species": "ZnCl", "name": "zinc monochloride", "formula": "ClZn", "spin": "doublet", "⟨S²⟩_in_ωB97M-V": 0.753, "starts_relaxed": {"by the learned potential": 8, "by DFT, until clearly higher": 1}, "in_PBE0-D3(BJ)": {"bonds_to_the_centre": [{"ligand": "Cl", "count": 1, "distances_Å": {"Zn–Cl": 2.141}, "bond_order": 0.5, "relaxed_force_constant_N_per_m": 191, "ligand's_intrinsic_charge_e": -0.76}], "centre's_charge_e": {"intrinsic": 0.76, "Bader": 0.58}, "centre's_intrinsic_spin_population": 0.76, "dipole_moment_D": 2.68, "highest_filled_level_eV": -6.67, "orbital_gap_eV": 3.07, "zero_point_energy_kJ_per_mol": 2.2, "entropy_at_298_K_J_per_mol_K": 244, "strongest_harmonic_infrared_bands_[cm⁻¹,km/mol]": [[376, 42]], "atoms_Å": "Zn 0.000 0.000 0.000; Cl 0.016 0.738 2.009"}}, {"species": "NHiPr", "name": "isopropylaminyl radical", "formula": "C3H8N", "smiles": "CC(C)[NH]", "spin": "doublet", "⟨S²⟩_in_ωB97M-V": 0.754}], "run_times": ["search over shapes, conformers and spins, with the learned potential OrbMol-v2, 3 runs (2 to 14 atoms): 15 to 42 s each on 4 vCPUs (AMD EPYC).", "PBE0-D3(BJ) relaxations and vibrations, in the DFT code (14 atoms): 180 s on 8 vCPUs (AMD EPYC).", "single points in four functionals, with PBE0's charges and bond orders, in the DFT code (14 atoms): 89 s on 8 vCPUs (AMD EPYC).", "PBE0-D3(BJ) relaxations and vibrations, in the DFT code, 2 runs (2 to 12 atoms): 14 to 43 s each on 4 vCPUs (AMD EPYC).", "single points in four functionals, with PBE0's charges and bond orders, in the DFT code, 2 runs (2 to 12 atoms): 10 to 61 s each on 4 vCPUs (AMD EPYC).", "CCSD(T) in a triple-zeta basis, and MP2 in a quadruple-zeta one, in the DFT code (14 atoms): 157 s on 16 vCPUs (AMD EPYC).", "CCSD(T) in a triple-zeta basis, and MP2 in a quadruple-zeta one, in the DFT code (2 atoms): 9 s on 4 vCPUs (AMD EPYC).", "CCSD(T) in a triple-zeta basis, and MP2 in a quadruple-zeta one, in the DFT code (12 atoms): 126 s on 8 vCPUs (AMD EPYC).", "PBE0-D3(BJ) single points of the two unrelaxed fragments, in the DFT code (2 atoms): 9 s on 4 vCPUs (AMD EPYC)."]}